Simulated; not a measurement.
{"formula": "NaLiPu2S4", "space_group": "Cmcm", "property": "refractive index and optical absorption", "method": {"name": "r²SCAN by independent particles, moved to HSE06's gap, without excitons, local fields, phonons or spin–orbit coupling", "program": "dft", "known_error": "We have no test on magnets, and in our tests on 54 other crystals with direct gaps over 1.2 eV, it missed the refractive index measured below the gap by 3% on average."}, "notes": ["Spin–orbit coupling, which is left out, splits a partly filled f shell, and may change the gap and this spectrum markedly.", "The onsets share the error of HSE06's gap. We have no test on such magnets, and in our tests on four magnetic dioxides of actinides HSE06 missed the measured gap by 0.3 eV on average.", "Coordinates of k are in the reciprocal axes of the conventional cell.", "The remaining notes are on the crystal's structure and ground state.", "A partly filled 5f shell has several states in r²SCAN, and a calculation can end in one that is up to 0.1 eV per atom above the lowest, with another gap and another ranking of the magnetic orders.", "r²SCAN puts the filled 5f levels of plutonium too high and the empty ones too low, so the real gap may be much wider than r²SCAN's.", "With spin–orbit coupling a gap in r²SCAN is usually too narrow, so it needn't be nearer the real one than the gap without.", "r²SCAN can choose the wrong magnetic order, or give one to a crystal that really has none."], "caution": "Some of these results are doubtful; see the notes after them.", "structure": {"cell": {"a": 4.062, "b": 13.344, "c": 14.005}, "sites": [["Na", "4c", 0, 0.1035, 0.25], ["Li", "4c", 0, 0.8411, 0.25], ["Pu", "8f", 0, 0.3679, 0.0615], ["S", "4a", 0, 0, 0], ["S", "4c", 0, 0.4405, 0.25], ["S", "8f", 0, 0.2636, 0.6131]], "relaxed_in": "r²SCAN", "starting_structure": "a calculated one from the Alexandria database"}, "values": {"refractive_index_at_long_wavelengths": 2.36, "electronic_permittivity": 5.55, "refractive_index_at_589_nm": 2.8, "refractive_index_at_589_nm_by_polarisation": {"along a": 3.26, "along b": 2.55, "along c": 2.5}, "birefringence_at_long_wavelengths": 0.202, "birefringence_at_589_nm": 0.762, "abbe_number": null, "onset_of_direct_absorption_at_1_per_μm_eV": 2.16, "onset_above_band_gap_eV": 0.16, "onset_of_direct_absorption_at_10_per_μm_eV": 2.22, "direct_absorption_at_589_nm_per_μm": 0, "efficiency_of_an_ideal_solar_cell_0.5_μm_thick_by_direct_absorption_percent": 17.8}, "ground_state": {"method": "r²SCAN", "program": "dft", "energy_above_hull_meV_per_atom": 56, "magnetic_order": "antiferromagnetic"}, "notes_on_the_results": {"notes": ["Every transition is moved up by 1.27 eV, which makes the least direct gap 2.14 eV, as in HSE06. The band gap in HSE06 is 2.00 eV, and without phonons nothing is absorbed between the two.", "The transition across r²SCAN's least direct gap, at the zone-boundary point k = (0.5, 0.5, 0.5), is forbidden or nearly so: its Kane energy 2|p|²/m is under 0.01 eV. The first transition at that point whose mean Kane energy is 1 eV or more lies 2.17 eV higher. But absorption is strong just above that gap, so the transition across the least direct gap doesn't describe the edge.", "The polarisations' onsets lie close together: their spread, from where one reaches 1 per μm to where all do, is 0.04 eV.", "Up to 9 eV, the mean ε₂, smoothed by 0.1 eV, has peaks of 3.1 at 2.4 eV, 1.8 at 3.0 eV, 4.4 at 4.3 eV and 5.9 at 6.2 eV.", "The mean index doesn't rise from 656 nm to 486, where it is 2.59 and 2.49, so it has no Abbe number.", "Sunlight (AM1.5G) offers 14.5 mA/cm² above the band gap of 2.00 eV, of which a film 500 nm thick on a mirror, with no reflection at its front, absorbs 11.4 by direct transitions. With only the radiative loss of a perfect absorber with that gap, a film's efficiency would be 17.8%. That is as uncertain as the absorption near the edge.", "The shift exceeds the gap that it corrects, so the strength of the absorption near the edge is uncertain. Where that absorption is strong, the index is uncertain too, even at long wavelengths. In a magnet one shift for all transitions is crude, and those within an ion's own shell, which colour many such crystals, are missing. With Pu, spin–orbit coupling could lower the edge by anything from almost nothing to about 1.2 eV, and no value from this spectrum is corrected for that. If p, d or f levels of Pu form a band edge, spin–orbit coupling mixes them, which can brighten a weak or forbidden transition, though not one that parity forbids. r²SCAN misplaces the f levels of Pu, so the transitions from or to them are unreliable.", "The remaining notes are on the crystal's structure and ground state.", "The ground state's moments on plutonium are the spins alone, without the orbital moments that spin–orbit coupling brings. The real moments on plutonium, and their order, may be quite different, or they may vanish."]}, "run_times": {"this_property": ["HSE06 single point with band energies, 2 runs (16 atoms, 24 k-points, bands at 4 k-points, spin-polarised): 12 to 51 min each on 16 vCPUs (Intel Xeon).", "PBEsol+U single point, 2 runs (16 atoms, 12 k-points, spin-polarised): 40 to 84 s each on 4 vCPUs (Intel Xeon).", "PBEsol+U search for the lowest filling of the orbitals (16 atoms, 12 k-points, spin-polarised, light settings): 8.6 min on 4 vCPUs (Intel Xeon).", "r²SCAN single point with independent-particle optics, 2 runs (16 atoms, 96 k-points, spin-polarised): 2.0 min (1 k-point for the optics, 72 empty bands) and 15 min (119 empty bands, k·p interpolation between the k-points) on 16 vCPUs (Intel Xeon).", "Together these used 22 vCPU-hours."]}}